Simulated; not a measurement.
{"formula": "SnSO4", "space_group": "Pnma", "property": "vacancy", "of": {"defect": "O vacancy", "site": ["O", "4c", 0.4244, 0.25, 0.9036], "charge": 0}, "method": {"name": "r²SCAN+rVV10 supercell, relaxed in a fixed cell", "program": "dft", "known_error": "In 25 pure metals the vacancy's energy was 0.3 eV from the measured one on average and up to 1.1 eV off, and O's in twelve oxides 0.8 eV and up to 1.9; no alloy or metallic compound was checked, and of magnetic compounds only two oxides, whose O vacancies were 0.3 and 0.9 eV too high."}, "notes": ["It is in a supercell of 96 atoms that repeats every 11.3 Å.", "In the compound the chemical potential of O is at most its element's, and wherever it is lower, the vacancy costs less by as much.", "Only the neutral defect was calculated, though in a crystal with a gap a charged one may cost less.", "An element's sites are numbered in the order in which the structure lists them.", "The values leave out spin–orbit coupling.", "The remaining notes are on the crystal's structure and ground state.", "The gap in r²SCAN+rVV10 is typically 20 to 30% too narrow, by our tests."], "structure": {"cell": {"a": 8.75, "b": 5.339, "c": 7.093}, "sites": [["Sn", "4c", 0.2153, 0.25, 0.2167], ["S", "4c", 0.0775, 0.25, 0.6767], ["O", "4c", 0.2014, 0.25, 0.5317], ["O", "4c", 0.4244, 0.25, 0.9036], ["O", "8d", 0.1002, 0.0229, 0.7963]], "relaxed_in": "r²SCAN+rVV10", "starting_structure": "a calculated one from the Materials Project"}, "values": {"formation_energy_with_its_atom_put_in_its_element_eV": 2.72, "the_same_with_no_atom_moved_eV": 3.08, "element_as": "O₂ molecules", "change_of_net_moment_muB": 0.0}, "ground_state": {"method": "r²SCAN+rVV10", "program": "dft", "energy_above_hull_meV_per_atom": 54, "magnetic_order": "none"}, "notes_on_the_results": {"notes": ["Of the sites that DFT relaxed, the cheapest is O2.", "Relaxing moves the nearest atom, S, by 0.21 Å inwards.", "The crystal's gap in r²SCAN+rVV10 is 4.46 eV, and the vacancy leaves no level deep in it, and no free electrons or holes. Its filled levels lie up to about 0.1 eV above the valence band, so any electrons that it frees lie there or lower.", "A learned potential (PET-OMat) gave DFT its first guesses, and found no other low minimum by pushing the atoms around this vacancy. Also relaxed: O1, 0.22 eV higher (its largest move is Sn's 0.42 Å and its shortest new contact is O–Sn at 2.36 Å); O3, 0.25 eV higher (its largest move is Sn's 0.51 Å and its shortest new contact is O–Sn at 2.40 Å); another O3, 0.25 eV higher (its largest move is Sn's 0.52 Å and its shortest new contact is O–Sn at 2.40 Å).", "The remaining notes are on the crystal's structure and ground state.", "The crystal's relaxation began in space group P2_1/c with 24 atoms in the primitive cell, and ended within 0.03 Å of the higher symmetry of space group Pnma."]}, "run_times": {"this_property": ["The learned potential PET-OMat, relaxations of a supercell with a vacancy (95 atoms, 4 defect positions): 3.7 min on 16 vCPUs (AMD EPYC).", "r²SCAN+rVV10 relaxation in a fixed cell, 10 runs (9 k-points): from 54 s (95 atoms, 6 steps) to 4.5 min (95 atoms, 8 steps) on 16 vCPUs (Intel Xeon), summing to 24 min.", "r²SCAN+rVV10 single point, 24 runs: from 14 s (24 atoms, 64 k-points) to 1.9 min (95 atoms, 9 k-points, spin-polarised) on 16 vCPUs (Intel Xeon), summing to 29 min.", "r²SCAN+rVV10 single point (24 atoms, 36 k-points): 14 s on 4 vCPUs (Intel Xeon).", "Together these used 15 vCPU-hours.", "Its runs, timed or not, include those on the perfect crystal, but not any shared ones behind its element's energy."]}}